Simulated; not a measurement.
{"formula": "CsAgO", "space_group": "I4/mmm", "property": "point defect", "of": {"defect": "F on O's site"}, "method": {"name": "r²SCAN+rVV10 supercell at one k-point, searched from several starting structures in PBEsol, corrected for its size, and set against HSE06's band edges", "program": "VASP 6.6.1, with our DFT code for the band edges and the permittivity, and pydefect 0.10.1 for the correction"}, "notes": ["Charges from +1 to −1 were calculated, in a supercell of 48 atoms whose images lie 11.8 Å apart. There, at one mean-value k-point, away from Γ, VASP relaxed nine defect structures with PBEsol, and then, with r²SCAN+rVV10, the best at each charge that the defect held. A relaxation stops, often at its first step in the second functional, once it is predicted to gain under 4 meV more in the first or 8 meV in the second, and that gain is counted. One that runs out of steps may have up to 50 meV left. The size correction (after Kumagai and Oba) uses a static permittivity of 6.4 to 7.0 by axis.", "F₂ and O₂ are taken as no richer than at 1000 K and 1 bar, and all else is at 0 K.", "The remaining notes are on the crystal's structure and ground state.", "A measured crystal that otherwise matches it is reported with a distortion to a lower symmetry, which the calculated one lacks.", "r²SCAN+rVV10 puts Cu's and Ag's filled d levels too high, so such a compound's gap is typically 0.8 to 1.5 eV too narrow, and can close."], "caution": "Some of these results are doubtful; see the notes after them.", "values": {"host_band_gap_eV": 2.75, "stable_charges": [1, 0, -1], "transition_levels": [{"charges": "+1/0", "above_valence_band_eV": 1.81, "below_conduction_band_eV": 0.93}, {"charges": "0/-1", "above_valence_band_eV": 1.99, "below_conduction_band_eV": 0.76}], "formation_energy_with_fermi_level_at_valence_band_top_eV": {"+1": 0.83, "0": 2.65, "-1": 4.63}, "formation_energy_with_fermi_level_in_mid_gap_eV": 2.21, "growth_for_these_energies": {"favours_the_defect": "most", "chemical_potentials_from_elements_at_0_K_eV": {"F": -4.28, "O": -1.1}, "in_equilibrium_with": ["elemental Ag", "solid CsF from the Materials Project"]}, "unpaired_electrons": {"+1": 0, "0": 1, "-1": 0}, "capture_of_a_carrier": {"charge_before": 0, "captures": "hole", "zero_phonon_line_eV": 1.81, "relaxation_energy_eV": 0.82, "mean_phonon_energy_meV": 29, "huang_rhys_factor": 28.0, "classical_barrier_to_nonradiative_capture_eV": 0.3, "emission_peak_if_radiative_eV": 0.99, "emission_width_at_300_K_eV": 0.51}}, "structure": {"cell": {"a": 10.131, "c": 6.129}, "sites": [["Cs", "8i", 0.3036, 0, 0], ["Ag", "8h", 0.3572, 0.3572, 0], ["O", "8j", 0.2144, 0.5, 0]], "relaxed_in": "r²SCAN+rVV10", "starting_structure": "a measured one from the Crystallography Open Database"}, "ground_state": {"method": "r²SCAN+rVV10", "program": "our DFT code", "energy_above_hull_meV_per_atom": 0, "magnetic_order": "none"}, "notes_on_the_results": {"notes": ["Aligned by the mean electrostatic potential, HSE06's valence-band top lies 0.71 eV below r²SCAN+rVV10's, and its conduction-band bottom 0.26 eV above r²SCAN+rVV10's, whose gap is 1.77 eV with the supercell's settings. Unless it is said below, a deep level stays put while those edges move, so its depth changes by that edge's shift.", "At a charge of +1, it has 2 Ag at 2.14 Å and 2 Cs at 2.97 Å, where O had 2 Ag at 2.05 Å and 2 Cs at 2.95 Å. At a charge of 0, with one unpaired electron and 87% of the atoms' spin on two Ag, two O and one F, it has 2 Ag at 2.46 Å and 4 Cs at 2.82 to 3.08 Å, where O had 2 Ag at 2.05 Å and 4 Cs at 2.95 to 3.07 Å, and lies 0.4 Å off the site. At a charge of −1, it has 4 Cs at 2.59 to 3.00 Å, where O had 2 Ag at 2.05 Å and 4 Cs at 2.95 to 3.07 Å (of which 2 Ag are now 3.26 Å away), and lies 1.1 Å off the site.", "At a charge of 0 the defect can capture a hole from the valence-band top, which frees 1.81 eV. The atoms then move, by 4.8 amu^½ Å in mass-weighted distance, and give 0.82 eV to phonons, so the emission peaks at 0.99 eV. Of that relaxation, 0.19 eV is the correction for the cell's size, mostly for the ions' polarisation beyond it. The motion and its forces are only those within the cell. By the forces that set off that motion, the phonons' mean energy is 29 meV, and so the Huang–Rhys factor is 28. That makes the band 0.37 eV wide at half its height in the cold, and 0.51 eV at 300 K. The two states' parabolas cross 0.30 eV up, which is the classical barrier to capture without light. Any error in HSE06's gap passes into these energies. Stiff modes rule the phonons' mean energy, so the Huang–Rhys factor is a lower bound. In our tests in GaN, this method's emission peaks were 0.15 to 0.9 eV too low.", "The charge 0 is stable by only 0.09 eV, which is within this method's error, so it may not be stable at all. Only the nearest neighbours are listed, so longer bonds may be left out. HSE06 often makes so wide a gap too narrow, by a few tenths of an eV or, in the widest, by over 2 eV, so levels may lie further from one edge or both than is given, and one just inside the true gap may be missed. The edges' error also passes into the formation energies of charged states, and of those with a shallow or localised carrier.", "The remaining notes are on the crystal's structure and ground state.", "The crystal's relaxation began in space group I4/m with 12 atoms in the primitive cell, and ended within 0.03 Å of the higher symmetry of space group I4/mmm.", "Learned potentials relaxed some other structures of this formula and put them higher, and DFT didn't calculate them, so one may still be lower."], "on_the_method": {"known_error": "Twenty donors' levels were 0.15 eV from measured ones on average, but the seven deeper than 0.1 eV were 0.4 off and the worst 1.4; formation energies were 0.5 eV off for Schottky and Frenkel pairs, nearly all in halides, and a like calculation of neutral oxygen vacancies was 0.8 eV off."}}, "run_times": {"this_property": ["Our DFT code, r²SCAN single point, 2 runs (12 atoms): 8 s (32 k-points) and 17 s (160 k-points) on 4 vCPUs (AMD EPYC).", "Our DFT code, r²SCAN single point with band energies, 2 runs (12 atoms, 32 k-points): 7 s (bands at 3 k-points) and 16 s (bands at 34 k-points) on 4 vCPUs (AMD EPYC).", "Our DFT code, HSE06 single point (12 atoms, 45 k-points): 41 s on 16 vCPUs (AMD EPYC).", "Our DFT code, r²SCAN single point with band energies (12 atoms, 81 k-points, bands at 4 k-points): 13 s on 4 vCPUs (AMD EPYC).", "Our DFT code, r²SCAN DFPT Γ-point phonons, permittivity and Born charges with their ground state (12 atoms, 45 k-points, further k-points of its own for the field's response): 34 s on 16 vCPUs (AMD EPYC).", "pydefect, finite-size charge corrections, 10 runs: 2 to 4 s each on 4 vCPUs, summing to 23 s.", "Its runs, timed or not, include those on the perfect crystal, and any on an element, but not those behind its hull of competing phases."]}}